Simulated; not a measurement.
{"formula": "Au4In", "space_group": "C2/m", "property": "surface energy and work function", "of": {"face": "(0 0 1)", "terminations": ["In, with Au at 0.93 Å beneath it as cut", "Au, with Au at 0.97 Å and Au at 1.85 Å beneath it as cut"]}, "method": {"name": "r²SCAN on a slab", "program": "dft", "known_error": "In our r²SCAN tests, work functions were 0.2 eV too low on average and up to 0.7 (37 faces of 16 crystals), and five elements' mean surface energies within 21% of measurement; compounds' are untested."}, "notes": ["The surface stress is rough: in our test on one face of a metal, it went from 0.8 to 1.9 N/m with the mesh and the thickness.", "The cut breaks 30.8 Au–In (2.92 to 2.97 Å) and 20.6 Au–Au (2.91 to 2.99 Å) bonds per nm², for the two new faces together.", "The slab's two sides differ, so its energy and stress are their means, and any pair of numbers is in the order of the terminations.", "The slab is bare and stoichiometric. A learned potential (PET-OMat) chose its cut and starting positions, from which r²SCAN relaxed it, with its middle held. A reconstruction may have been missed, and no other thickness was tried.", "The values leave out spin–orbit coupling.", "The remaining notes are on the crystal's structure and ground state.", "The crystal's structure is within 0.1 Å of space group I4/m."], "values": {"mean_surface_energy_J_per_m2": 0.94, "work_function_eV": [4.36, 4.9], "mean_tensile_surface_stress_averaged_over_directions_N_per_m": 1.3, "outer_atoms_move_out_from_slab_middle_A": [{"In": -0.06}, {"Au": -0.32}]}, "structure": {"cell": {"a": 9.349, "b": 4.163, "c": 6.594, "beta": 134.84}, "sites": [["Au", "4i", 0.1979, 0, 0.802], ["Au", "4i", 0.396, 0, 0.594], ["In", "2a", 0, 0, 0]], "relaxed_in": "r²SCAN", "starting_structure": "a calculated one from the Alexandria database", "slab": {"atoms": 15, "thickness_A": 14.0, "surface_cell": {"a": 4.16, "b": 5.11, "gamma": 113.9}}}, "ground_state": {"method": "r²SCAN", "program": "dft", "energy_above_hull_meV_per_atom": 2, "magnetic_order": "none"}, "notes_on_the_results": {"notes": ["Another cut of this face gives 0.87 J/m².", "The remaining notes are on the crystal's structure and ground state.", "The crystal's relaxation began in space group P-1 with 5 atoms in the primitive cell, and ended within 0.03 Å of the higher symmetry of space group C2/m."]}, "run_times": {"this_property": ["The learned potential PET-OMat, first guess at the structure, which DFT may not use (5 atoms): 6 s on 4 vCPUs (AMD EPYC).", "The learned potential PET-OMat, screening and relaxations of candidate slabs, 3 runs (at most 112 atoms): from 36 s (1 face) to 2.3 min (15 faces) on 16 vCPUs, summing to 3.6 min.", "r²SCAN relaxation in a fixed cell, 5 runs (cell with vacuum): from 49 s (15 atoms, 72 k-points, 5 steps) to 2.9 min (30 atoms, 40 k-points, 6 steps) on 16 vCPUs, summing to 7.7 min.", "r²SCAN single point, 10 runs: from 15 s (5 atoms, 2,002 k-points) to 2.0 min (30 atoms, 77 k-points, cell with vacuum) on 16 vCPUs, summing to 8.8 min.", "Together these used 5.3 vCPU-hours.", "These runs were for 5 cuts of its faces together."]}}